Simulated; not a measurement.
{"formula": "MgPtSi", "space_group": "Pnma", "property": "surface energy and work function", "of": {"face": "(1 0 1)", "termination": "Mg2Si, with Pt at 0.37 Å beneath it as cut"}, "method": {"name": "r²SCAN on a slab", "program": "dft", "known_error": "In our r²SCAN tests, work functions were 0.2 eV too low on average and up to 0.7 (37 faces of 16 crystals), and five elements' mean surface energies within 21% of measurement; compounds' are untested."}, "notes": ["The surface stress is rough: in our test on one face of a metal, it went from 0.8 to 1.9 N/m with the mesh and the thickness.", "The cut breaks 15.1 Mg–Pt (2.81 to 3.03 Å), 15.1 Mg–Si (2.88 to 2.89 Å), 10.1 Mg–Mg (3.33 Å) and 5.0 Pt–Si (2.41 Å) bonds per nm², besides 5.0 Mg–Mg (3.40 Å) contacts, for the two new faces together.", "The slab is bare and stoichiometric. A learned potential (PET-OMat) chose its cut and starting positions, from which r²SCAN relaxed it, with its middle held. A reconstruction may have been missed, and no other thickness was tried.", "The values leave out spin–orbit coupling."], "values": {"surface_energy_J_per_m2": 1.17, "work_function_eV": 3.84, "tensile_surface_stress_averaged_over_directions_N_per_m": -0.2, "outer_atoms_move_out_from_slab_middle_A": {"Mg": {"least": -0.23, "greatest": -0.06}, "Si": -0.12}}, "structure": {"cell": {"a": 6.526, "b": 4.087, "c": 7.199}, "sites": [["Mg", "4c", 0.0067, 0.25, 0.1824], ["Pt", "4c", 0.1755, 0.25, 0.5665], ["Si", "4c", 0.2988, 0.25, 0.8819]], "relaxed_in": "r²SCAN", "starting_structure": "a calculated one from the Materials Cloud three-dimensional crystals database, as copied in the data set Massive Atomic Diversity", "slab": {"atoms": 36, "thickness_A": 14.5, "surface_cell": {"a": 4.09, "b": 9.72, "gamma": 90.0}}}, "ground_state": {"method": "r²SCAN", "program": "dft", "energy_above_hull_meV_per_atom": 2, "magnetic_order": "none"}, "run_times": {"this_property": ["The learned potential PET-OMat, first guess at the structure, which DFT may not use (12 atoms): 10 s on 4 vCPUs (AMD EPYC).", "The learned potential PET-OMat, screening and relaxations of candidate slabs, 3 runs (at most 112 atoms): from 65 s (1 face) to 4.7 min (14 faces) on 16 vCPUs (AMD EPYC), summing to 6.9 min.", "r²SCAN relaxation in a fixed cell, 4 runs (cell with vacuum, 5 steps): from 26 s (24 atoms, 54 k-points) to 54 s (48 atoms, 30 k-points) on 16 vCPUs (AMD EPYC), summing to 2.5 min.", "r²SCAN single point, 8 runs: from 16 s (12 atoms, 1,260 k-points) to 67 s (48 atoms, 56 k-points, cell with vacuum) on 16 vCPUs (AMD EPYC), summing to 4.7 min.", "Together these used 3.8 vCPU-hours.", "These runs were for 4 cuts of its faces together."]}}